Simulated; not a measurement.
{"what": "Modifying a surface, as before an etch: O replaced by 2 F, on a rearranged form of fluorinated rutile TiO₂(110), with terminal F and bridging F", "coverage": "6 exchanges in the cell, which is 5.2 per nm², or 1 for each (1×1) cell of the unreconstructed face", "series": "The coverage changes, through 1, 2, 3, 4 and 6 in the cell.", "method": "Plane-wave PAW DFT in our DFT code, with a smooth cutoff centred on 570 eV, a Γ-centred 2×2 mesh, a dipole correction, and Gaussian smearing of 0.02 eV, extrapolated to zero. Slabs and gases were relaxed in r²SCAN+rVV10. RPBE, rev-vdW-DF2 and HSE06 are single points on the r²SCAN+rVV10 structures and lattice, and of those only rev-vdW-DF2 has dispersion. The cell keeps the untreated lattice, so a modified layer can be strained. Energies have no zero-point, thermal or spin–orbit terms, and none is a barrier. Each slab's energy had a search for lower electronic states, spin-polarised ones included (a lighter one in HSE06). Each gas is the lowest of a few shapes, in each functional's own lowest spin, which needn't be the measured ground state.", "starting_surface": "Ti₃₆F₁₂H₁₂O₇₂, over 114.8 Å². The slab was cut from the bulk crystal, with 3 trilayers, of which the lowest is held. Some of the top layer's O were each exchanged for two F, at places that were sought with the learned potential PET-MAD and ranked in r²SCAN+rVV10. Its back has split water, which stands in for the crystal below. Binding on this face swings with the number of layers. On the bare slab, split water is bound about 0.1 eV (8%) more strongly than the mean for six and seven layers, and NH₃ within 2% of it. The slab's highest filled level lies in its lower half, about 0.3 eV inside the upper half's gap. The slab's lowest empty level lies in its lower half, about 0.2 eV inside the upper half's gap. This is the ordered form. One in which a few F have changed places with in-plane O is lower by about 0.01 eV for each F. All that, and any count in its name, describes the surface as it was first made. A further search with nothing added, on learned potentials and then in DFT, found a rearranged form, which is the start here. Its energy against the first, in eV a cell, is -0.50 in r²SCAN+rVV10, -1.44 in RPBE and -0.67 in rev-vdW-DF2. Back bonds broken: 5 Ti–O and 2 Ti–F. New ones: 1 Ti–F and 2 Ti–O. Some F has gone into the slab, down to 1.4 Å under the first form's top cation. Atoms other than H, N, O, S and halogens that lie over 1.2 Å from the first places that they best match: 1 Ti (up to 2.4 Å; 1 lifted, by up to 2.0). Its top, from which heights count, lies 1.7 Å above the first form's. A real surface needn't have this form.", "search": "Basin hopping with short anneals, on the learned potentials PET-MAD-XS and PET-MAD-S (1.6), which have no spin, tried 10,771 structures, with the added atoms on the surface, in its bonds and beneath it. From the lowest, 200 more were tried on another learned potential. The lowest from a search that began on the surface as it was first made was a start and a candidate too. The lowest structures at a neighbouring coverage (after a further search) were also tried here, first on a learned potential. The structure shown was missed by this coverage's own search, and found by a further search from a neighbouring coverage's lowest. The surface's own atoms could move, but none was added or lost beyond the exchange, which fixes only the net composition. A structure didn't count if a molecule had come off, if two like added atoms had bonded, if one lay among the held atoms, or if it stood over 6 Å above the starting top. DFT calculated 25 of them and relaxed 24, with PET-MAD-S choosing the optimiser's steps. The lowest in this cell needn't be the real surface's form, nor one that it can reach.", "known_errors": "This surface's values haven't been checked against measurements. On elemental metals, r²SCAN+rVV10 overbound 14 measured adatoms by a mean 12% of their bonds (0.41 eV), and RPBE erred by 5%. Against nine measured enthalpies of reactions among main-group gases, the bare electronic energies were off by a mean 2% (0.16 eV) in r²SCAN+rVV10, 8% in RPBE, 5% in rev-vdW-DF2 and 2% in HSE06. Against four of tungsten's fluorides, which also lack spin–orbit coupling, r²SCAN+rVV10 overbound by a mean 7% (0.9 eV). Removal energies haven't been checked against measurements, and aren't etch rates. They can jump by several eV between coverages, with how well the hole heals. Of about 1,600 whose remaining atoms another calculation also reached, a fifth were over 10% lower with the rest in its lowest known form. RPBE's removal energies can be far below the others'. In one test each on Si, TiN and HfO₂, relaxing the slabs in RPBE at its own volume raised them by 1, 5 and 19% (up to 0.65 eV), which closed under a fifth of that difference. A second search, twice as hard and from another seed, ended over 0.05 eV a cell above or below the first in 3 of 78 plain overlayers, and in 33 of 76 rebuilt layers. Those 33 differed by a median 3% of the mean reaction energy (0.04 eV), and four by over 10%. On the same structures and one k-point, VASP differed from our DFT code by a mean 0.7% in both 173 reaction energies (0.01 eV) and 100 removal energies (0.03 eV). Lower structures can still have been missed. A rebuilt layer's shift of levels depends on the structure that its search ended in, which all the methods share. In 76 such layers a second search moved it by a mean 22% (0.24 eV) in r²SCAN+rVV10, and by up to 2 eV, with a change of sign. It moved 78 plain overlayers' shifts by a mean 4%, and seven of those by 0.05 to 0.5 eV.", "lowest_structure_in_r²SCAN+rVV10": "Back bonds broken in the cell, besides those of the atoms that were exchanged: 12 (3 of them to the starting surface's bridging OH, NHₓ or F). Added atoms that lie beneath a neighbour: 5. Atoms other than H, N, O, S and halogens that lie over 1.2 Å from the starting places that they best match: 4 Ti (up to 2.3 Å; 3 lifted by over 1.5 Å, and at most 1.8). New bonds among the surface's own atoms: 3 Ti–F and 4 Ti–O.", "reaction_energies_eV (negative is downhill)": [{"reaction": "O(surface) + 2 HF(g) → 2 F(surface) + H₂O(g)", "mean_from_the_starting_surface": {"r²SCAN+rVV10": -1.05, "RPBE": -0.86, "rev-vdW-DF2": -0.89, "HSE06": -0.89}, "methods_on_its_sign": "they agree", "mean_from_4_to_6_in_the_cell": {"r²SCAN+rVV10": -0.95, "RPBE": -0.8, "rev-vdW-DF2": -0.8, "HSE06": -0.79}}, {"reaction": "O(surface) + F₂(g) → 2 F(surface) + 1/2 O₂(g)", "mean_from_the_starting_surface": {"r²SCAN+rVV10": -4.19, "RPBE": -3.9, "rev-vdW-DF2": -3.89, "HSE06": -4.09}, "methods_on_its_sign": "they agree"}], "taking_off_an_atom": {"about": "The energy to take one atom of the surface into the gas, alone or with ligands from within 5 Å. PET-MAD-S ranked up to 12 unlike atoms that have enough within that reach, mostly with only their own and the nearest others, and DFT relaxed what the easiest of those left behind. That had no further search, so each value is an upper bound on its reaction's energy in this cell. A lone atom was taken from a modified site. Bonds and moves are net changes, since a like atom can drop into the hole. Only these products were tried.", "from_this_surface": [{"leaves_as": "TiF₄(g)", "its_unpaired_electrons_in_r²SCAN+rVV10": 0, "energy_eV": {"r²SCAN+rVV10": 3.0, "RPBE": 0.51, "rev-vdW-DF2": 2.26, "HSE06": 1.83}, "methods_on_the_sign": "they agree", "bonds_cut": {"Ti–O": 2, "Ti–F": 2}, "its_ligands": "It had 4 of its 4 ligands already.", "atoms_tried": 5, "largest_move_of_the_rest_Å": 0.39, "with_the_rest_in_its_lowest_known_form": {"about": "Another calculation reached a lower structure of the remaining atoms, by taking TiF₄ off the surface with O replaced by 2 F (6 in the cell), in another structure of that surface. Getting there from this one may take several hops, which weren't calculated.", "energy_eV": {"r²SCAN+rVV10": 1.2, "RPBE": -0.2, "rev-vdW-DF2": 0.69, "HSE06": 0.41}}}]}, "the_modified_layer": {"about": "All in r²SCAN+rVV10, as means over each group. For the surface's own atoms, two numbers are the values before and after the modification. Bonds are judged by distance. A back bond joins two of the starting surface's atoms, other than H and terminal groups, and counts as broken once it's 25% longer or another atom has gone into it. ICOHP (more negative for a stronger covalent bond, and not a bond energy) and the bond order ICOBI come from our DFT code's own, still provisional projection, and compare only between bonds of the same elements. Bader's charges are left out where their basins are in doubt. Löwdin's depend on the projection, and show only trends. The starting surface already has atoms like the added ones, so which count as added, here and in the structure, goes only by matching their places, and differs from the net change. That also counts any contact that has only slipped across our limit for a bond, with hardly a move.", "added_atoms": [{"atoms": "5 F, bonded to 1 Ti", "height_over_those_Å": 1.48, "Bader_charge_e": -0.57, "Löwdin_charge_e": -0.35, "F–Ti": {"length_Å": 1.745, "ICOHP_eV": -6.51, "ICOBI": 0.99}}, {"atoms": "4 F, bonded to 2 Ti, with at least one of those over 0.6 Å above it", "height_over_those_Å": -0.11, "Bader_charge_e": -0.72, "Löwdin_charge_e": -0.48, "F–Ti": {"length_Å": 2.01, "range_Å": [1.89, 2.15], "ICOHP_eV": -3.18, "ICOBI": 0.38}}, {"atoms": "2 F, bonded to 2 Ti", "height_over_those_Å": 1.14, "Bader_charge_e": -0.72, "Löwdin_charge_e": -0.48, "F–Ti": {"length_Å": 2.004, "range_Å": [1.97, 2.03], "ICOHP_eV": -3.09, "ICOBI": 0.37}}, {"atoms": "1 F, bonded to 3 Ti, with at least one of those over 0.6 Å above it", "height_over_those_Å": -0.74, "Bader_charge_e": -0.77, "Löwdin_charge_e": -0.53, "F–Ti": {"length_Å": 2.144, "range_Å": [2.1, 2.19], "ICOHP_eV": -2.04, "ICOBI": 0.22}}], "net_change_in_the_count_of_F_atoms, by_their_bonds_to_atoms_other_than_H": {"F with 1": 2, "F with 2": 9, "F with 3": 1}, "lowest_and_highest_added_atom_over_the_starting_top_Å": [-5.62, -0.09], "mean_distance_to_the_nearest_like_added_atom_Å": {"F": 2.92}, "the_surface's_atoms": [{"atoms": "14 Ti, bonded to 1 F of the added atoms", "rise_Å": 0.09, "Bader_charge_e": [2.38, 2.4], "change_of_Löwdin_charge_e": 0.02, "back_bonds_an_atom": {"before": 5.7, "kept": 4.4, "broken": 0.4, "lost_in_the_exchange": 0.9, "new": {"F": 0.1, "O": 0.1}}, "kept_back_bonds": {"to": "F, O", "length_Å": [1.956, 1.928], "ICOHP_eV": [-4.18, -4.51], "ICOBI": [0.607, 0.67]}}, {"atoms": "3 lifted Ti, bonded to 2 F of the added atoms", "rise_Å": 1.76, "Bader_charge_e": [2.4, 2.45], "change_of_Löwdin_charge_e": 0.1, "back_bonds_an_atom": {"before": 5.7, "kept": 2.0, "broken": 1.7, "lost_in_the_exchange": 2.0, "new": {"O": 0.7}}, "kept_back_bonds": {"to": "F, O", "length_Å": [1.972, 2.014], "ICOHP_eV": [-3.89, -3.42], "ICOBI": [0.553, 0.474]}}], "broken_back_bonds_in_the_cell": 12}, "levels_eV": {"about": "The edges are the highest filled and lowest empty levels on the mesh, from the vacuum over the top face. The whole slab's are often states of its untreated back, so the upper half's take only levels with a third or more of their weight above about the starting slab's middle, and can jump by 1 eV or more as a level crosses that share. They are a thin slab's, which may be surface states, and aren't the bulk's ionisation energy or electron affinity.", "edges": {"r²SCAN+rVV10": {"before": {"whole_slab": [-8.79, -6.57], "upper_half": [-9.17, -6.19]}, "after": {"whole_slab": [-9.15, -6.92], "upper_half": [-9.6, -6.12]}}, "HSE06": {"before": {"whole_slab": [-9.61, -6.24], "upper_half": [-10.01, -5.81]}, "after": {"whole_slab": [-10.01, -6.64], "upper_half": [-10.46, -5.79]}}}, "rise_of_the_vacuum_level_over_the_held_atoms'_potential": {"r²SCAN+rVV10": 0.35, "RPBE": 0.32, "rev-vdW-DF2": 0.31, "HSE06": 0.4}}, "other_structures": {"others_that_r²SCAN+rVV10_relaxed_to_within_0.01_to_0.2_eV_a_cell": 2, "some_with_other_sites_or_bonds (which needn't be the next lowest)": [{"r²SCAN+rVV10_energy_above_this_one_eV_a_cell": 0.37, "added_atoms": "5 F bonded to 1 Ti; 5 F bonded to 2 Ti; 2 F bonded to 2 Ti, with at least one of those over 0.6 Å above it. Broken bonds of the surface's own: 8. New ones: 4."}, {"r²SCAN+rVV10_energy_above_this_one_eV_a_cell": 0.44, "added_atoms": "5 F bonded to 2 Ti; 4 F bonded to 1 Ti; 2 F bonded to 2 Ti, with at least one of those over 0.6 Å above it; 1 F bonded to 1 Ti, with at least one of those over 0.6 Å above it. Broken bonds of the surface's own: 5."}]}, "structure": {"about": "Relaxed in r²SCAN+rVV10, in Cartesian Å, and without its 54 deepest atoms.", "cell": [[10.972, 0.0, 0.0], [3.312, 10.46, 0.0], [0.0, 0.0, 30.0]], "added": ["F 5.91 9.32 14.30", "F 12.06 5.90 14.28", "F 1.82 3.12 13.95", "F 9.98 9.16 13.92", "F 8.88 0.17 13.79", "F 3.86 10.04 12.64", "F 11.48 6.56 10.65", "F 6.76 3.22 10.65", "F 5.26 7.55 9.43", "F 11.39 4.09 9.43", "F 6.74 0.63 9.42", "F 11.90 8.72 8.77"], "others": ["F 7.24 2.50 14.38", "Ti 11.11 9.75 12.73", "F 2.60 1.11 12.68", "F 12.11 8.10 12.68", "Ti 7.19 2.58 12.65", "Ti 5.85 9.63 12.59", "F 10.05 6.57 12.59", "F 7.26 4.64 12.58", "F 5.26 3.04 12.57", "Ti 11.99 6.10 12.55", "Ti 1.69 2.77 12.23", "O 8.93 2.71 12.16", "O 6.77 0.79 12.15", "F 5.26 7.81 12.13", "O 2.80 6.16 12.11", "O 7.55 9.68 12.11", "O 11.46 4.29 12.07", "O 11.35 1.88 11.22", "F 12.48 10.42 11.21", "O 2.98 3.51 11.19", "O 9.98 8.85 11.16", "Ti 10.10 3.40 11.01", "O 7.74 7.03 11.00", "Ti 3.96 6.88 10.96", "O 5.24 5.30 10.92", "Ti 8.75 10.25 10.86", "Ti 7.25 5.35 10.79", "Ti 3.31 10.26 10.76", "Ti 4.69 3.52 10.74", "Ti 9.58 7.04 10.74", "F 5.26 10.08 10.68", "O 9.14 5.00 10.68", "O 3.16 8.47 10.67", "F 4.65 1.54 10.62", "F 9.26 2.52 9.46", "F 3.05 6.03 9.46", "O 7.87 9.54 9.44", "O 10.93 0.05 8.88", "O 7.14 5.25 8.85", "O 4.75 3.52 8.84", "O 9.55 7.04 8.84", "O 2.40 1.75 8.77", "Ti 7.63 9.56 7.67", "Ti 1.28 0.90 7.65", "O 5.67 9.68 7.62", "O 7.16 2.73 7.60", "O 11.91 6.22 7.60", "O 3.31 7.96 7.59", "Ti 3.56 2.52 7.58", "Ti 8.33 6.01 7.57", "O 9.52 4.48 7.57", "Ti 11.49 4.34 7.56", "O 4.79 1.02 7.55", "Ti 5.30 7.80 7.54", "Ti 6.71 0.86 7.53", "O 2.42 4.20 7.52", "O 7.19 7.66 7.50", "Ti 5.93 4.31 7.50", "O 8.65 0.70 7.50", "Ti 9.11 2.56 7.49", "Ti 2.87 6.09 7.49", "Ti 10.67 7.84 7.47", "Ti 13.19 9.57 7.46", "O 11.01 2.43 7.44", "O 4.79 5.91 7.44", "O 9.61 9.41 7.42", "O 7.19 5.19 6.30", "O 9.57 6.92 6.30", "O 3.34 10.39 6.29", "O 11.97 8.67 6.28", "O 2.42 1.70 6.28", "O 4.82 3.46 6.28"]}, "run_times": ["r²SCAN+rVV10 relaxation of the starting surface in our DFT code, with other functionals' single points, 2 runs (132 atoms): 666 to 980 s each on 16 vCPUs (AMD EPYC, Intel Xeon).", "r²SCAN+rVV10 relaxations of a gas in our DFT code, with other functionals' single points, 5 runs (2 to 5 atoms): 143 to 1,851 s each on 8 vCPUs (AMD EPYC).", "relaxations with the treatment undone, on the learned potential PET-MAD-S (1.6): 102 s on 16 vCPUs (Intel Xeon 6975P-C).", "HSE06 single points in our DFT code, from r²SCAN+rVV10's states (132 atoms): 2,094 s on 32 vCPUs (Intel Xeon).", "basin hopping on the learned potentials PET-MAD-XS and PET-MAD-S (1.6), 5 runs (138 atoms): 2,693 to 3,672 s each on 16 vCPUs (AMD EPYC, Intel Xeon).", "random changes to structures, with no calculation: 9 s on 4 vCPUs (AMD EPYC).", "relaxations with a learned potential, and not DFT, 3 runs (138 atoms): 6 to 42 s each on one shared H100.", "r²SCAN+rVV10 relaxations of a coverage's candidates in our DFT code, with other functionals' single points, 2 runs (138 atoms): 1,661 to 7,691 s each on 16 vCPUs (Intel Xeon 6975P-C).", "r²SCAN+rVV10 relaxations of the surfaces that products leave behind, in our DFT code, with other functionals' single points (133 atoms): 1,115 s on 16 vCPUs (AMD EPYC 9755).", "HSE06 single points in our DFT code, from r²SCAN+rVV10's states (138 atoms): 92 s on one H100."]}